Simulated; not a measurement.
{"formula": "Sc8AgTe3", "space_group": "Pm", "property": "relaxed structure and formation energy", "method": {"name": "r²SCAN", "program": "dft", "known_error": "On compounds other than oxides and halides in our tests, it missed measured formation enthalpies by 0.06 eV per atom and volumes by 1.6% on average. Its competing phases and elements may have used any of our builds. Put on one zero, their energies agreed within 0.13 meV per atom in nine of ten, but about one magnetic run in fifty ended in another state."}, "notes": ["A learned potential took the relaxation's first steps, and DFT finished it. No distortion of lower symmetry was looked for, except any that an order of spins or orbitals brings, so the crystal may be unstable against one.", "The values with spin–orbit coupling rest on a further run, with no atom moved and the spins started along c. All the others leave it out.", "The hull is built from a list of measured and predicted phases of these elements, in the same method. Most of those were relaxed by a learned potential and then loosely by DFT, which in a few left the potential's cell as it was.", "In our tests the cohesive energies of 22 transition metals missed by 0.4 eV per atom on average, and a compound carries its elements' errors in proportion.", "The states at the Fermi level are averaged over about 0.1 eV.", "A label such as Sc1 counts that element's sites, in the structure's order.", "The formation energy is relative to hcp Sc (ferromagnetic in r²SCAN, unlike the real metal; the moments lower that metal by about 40 meV per Sc atom), fcc Ag and trigonal Te.", "Our list of phases has no other structure of this formula, so none was compared."], "caution": "Some of these results are doubtful; see the notes after them.", "structure": {"cell": {"a": 10.762, "b": 3.89, "c": 20.3, "beta": 90.27}, "sites": [["Sc", "1a", 0, 0, 0], ["Sc", "1a", 0.0049, 0, 0.5001], ["Sc", "1a", 0.1427, 0, 0.7622], ["Sc", "1a", 0.2801, 0, 0.1062], ["Sc", "1a", 0.317, 0, 0.9068], ["Sc", "1a", 0.3642, 0, 0.3019], ["Sc", "1a", 0.4303, 0, 0.6622], ["Sc", "1a", 0.588, 0, 0.1612], ["Sc", "1a", 0.6258, 0, 0.797], ["Sc", "1a", 0.6867, 0, 0.4069], ["Sc", "1a", 0.7181, 0, 0.6073], ["Sc", "1a", 0.8591, 0, 0.2605], ["Sc", "1b", 0.0732, 0.5, 0.8768], ["Sc", "1b", 0.1234, 0.5, 0.2418], ["Sc", "1b", 0.187, 0.5, 0.6317], ["Sc", "1b", 0.2172, 0.5, 0.4304], ["Sc", "1b", 0.3601, 0.5, 0.7767], ["Sc", "1b", 0.4987, 0.5, 0.04], ["Sc", "1b", 0.5054, 0.5, 0.5388], ["Sc", "1b", 0.6426, 0.5, 0.2776], ["Sc", "1b", 0.7853, 0.5, 0.9307], ["Sc", "1b", 0.8161, 0.5, 0.1317], ["Sc", "1b", 0.8767, 0.5, 0.7416], ["Sc", "1b", 0.9255, 0.5, 0.3766], ["Ag", "1a", 0.1071, 0, 0.3473], ["Ag", "1a", 0.8894, 0, 0.8462], ["Ag", "1b", 0.6137, 0.5, 0.6921], ["Te", "1a", 0.0241, 0, 0.1441], ["Te", "1a", 0.2898, 0, 0.5346], ["Te", "1a", 0.7153, 0, 0.0338], ["Te", "1a", 0.981, 0, 0.6436], ["Te", "1b", 0.214, 0.5, 0.0037], ["Te", "1b", 0.3925, 0.5, 0.1945], ["Te", "1b", 0.4805, 0.5, 0.3948], ["Te", "1b", 0.5224, 0.5, 0.8955], ["Te", "1b", 0.7898, 0.5, 0.5038]], "relaxed_in": "r²SCAN", "before_relaxation": {"source": "a guess, made by putting other elements into another crystal's structure, and relaxing or resizing it with learned potentials", "space_group": "Pm", "cell": {"a": 10.78, "b": 3.878, "c": 20.345, "beta": 90.28}, "sites": [["Sc", "1a", 0, 0, 0], ["Sc", "1a", 0.001, 0, 0.4996], ["Sc", "1a", 0.1408, 0, 0.7614], ["Sc", "1a", 0.2822, 0, 0.1066], ["Sc", "1a", 0.3155, 0, 0.9071], ["Sc", "1a", 0.3612, 0, 0.3048], ["Sc", "1a", 0.4258, 0, 0.6642], ["Sc", "1a", 0.5864, 0, 0.161], ["Sc", "1a", 0.626, 0, 0.7981], ["Sc", "1a", 0.6816, 0, 0.4081], ["Sc", "1a", 0.7135, 0, 0.6098], ["Sc", "1a", 0.8543, 0, 0.2602], ["Sc", "1b", 0.0747, 0.5, 0.8766], ["Sc", "1b", 0.1216, 0.5, 0.244], ["Sc", "1b", 0.184, 0.5, 0.6324], ["Sc", "1b", 0.2119, 0.5, 0.4311], ["Sc", "1b", 0.3586, 0.5, 0.7788], ["Sc", "1b", 0.4988, 0.5, 0.0427], ["Sc", "1b", 0.5022, 0.5, 0.5407], ["Sc", "1b", 0.6373, 0.5, 0.2791], ["Sc", "1b", 0.7869, 0.5, 0.9299], ["Sc", "1b", 0.8172, 0.5, 0.1319], ["Sc", "1b", 0.8731, 0.5, 0.7422], ["Sc", "1b", 0.9196, 0.5, 0.3757], ["Ag", "1a", 0.1036, 0, 0.3481], ["Ag", "1a", 0.8905, 0, 0.8463], ["Ag", "1b", 0.6093, 0.5, 0.6936], ["Te", "1a", 0.0251, 0, 0.1445], ["Te", "1a", 0.2865, 0, 0.5358], ["Te", "1a", 0.7169, 0, 0.0339], ["Te", "1a", 0.9779, 0, 0.6431], ["Te", "1b", 0.2155, 0.5, 0.0044], ["Te", "1b", 0.3901, 0.5, 0.1971], ["Te", "1b", 0.4757, 0.5, 0.3971], ["Te", "1b", 0.5219, 0.5, 0.8975], ["Te", "1b", 0.7856, 0.5, 0.5049]]}}, "values": {"formation_energy_eV_per_atom": -0.736, "energy_above_hull_meV_per_atom": 6, "cohesive_energy_eV_per_atom": 4.23, "band_gap_eV": 0.0, "states_at_fermi_level_per_eV_per_atom": 0.89, "unenhanced_sommerfeld_coefficient_mJ_per_K2_per_mol_of_atoms": 2.11, "density_g_per_cm3": 4.98, "volume_Å3_per_atom": 23.61, "magnetic_order": "ferrimagnetic", "kind_of_order_is_decided_in_this_method": false, "net_moment_μB_per_formula_unit": 0.13, "formation_energy_with_spin_orbit_eV_per_atom": -0.732, "band_gap_with_spin_orbit_eV": 0.0, "states_at_fermi_level_with_spin_orbit_per_eV_per_atom": 0.89, "dimensions_of_bonding": 3, "is_polar": true, "nearest_neighbours_Å": {"Sc–Ag": 2.82, "Sc–Te": 2.86}, "neighbours": {"Sc1": "4 Te (1 at 2.94, 2 at 3.02 and 1 at 3.14 Å), 5 Sc (2 at 3.27, 2 at 3.33 and 1 at 3.70 Å) and 1 Ag at 3.34 Å", "Sc2 and Sc19": "4 Te at 2.93 to 3.14 Å, 4 Sc at 3.28 to 3.32 Å and 1 Ag at 3.30 to 3.32 Å", "Sc3, Sc12 and Sc17": "1 Te at 2.96 to 2.97 Å, 10 Sc at 3.06 to 3.71 Å and 1 Ag at 3.19 to 3.23 Å", "Sc4": "5 Te (1 at 2.86, 2 at 2.91 and 2 at 2.93 Å) and 6 Sc at 3.34 to 3.78 Å", "Sc5, Sc10, Sc15 and Sc22": "4 Te at 2.95 to 2.99 Å and 5 Sc at 3.19 to 3.51 Å", "Sc6": "1 Ag at 2.92 Å, 4 Te (2 at 2.94 and 2 at 2.98 Å) and 6 Sc (2 at 3.46, 2 at 3.61 and 2 at 3.62 Å)", "Sc7, Sc13 and Sc24": "2 Ag at 2.82 to 2.84 Å, 1 Te at 2.97 to 2.99 Å and 9 Sc at 3.13 to 3.71 Å", "Sc8": "3 Te (1 at 2.93 and 2 at 2.95 Å) and 8 Sc at 3.11 to 3.54 Å", "Sc9 and Sc23": "3 Ag at 2.88 to 3.00 Å, 2 Te at 3.00 to 3.01 Å and 5 Sc at 3.44 to 3.52 Å", "Sc11 and Sc21": "2 Ag at 2.83 Å, 3 Te at 2.91 to 2.97 Å and 3 Sc at 3.29 to 3.33 Å", "Sc14 and Sc16": "2 Ag at 2.83 to 2.90 Å, 3 Te at 2.93 to 3.05 Å and 5 Sc at 3.32 to 3.62 Å", "Sc18": "5 Te at 2.95 to 3.34 Å and 4 Sc (2 at 3.28 and 2 at 3.34 Å)", "Sc20": "2 Te at 2.96 and 3.17 Å and 10 Sc at 3.06 to 3.64 Å", "Ag1, Ag2 and Ag3": "9 Sc at 2.82 to 3.34 Å", "Te1, Te4, Te7 and Te8": "7 Sc at 2.86 to 3.01 Å", "Te2, Te3, Te5 and Te9": "8 Sc at 2.93 to 3.15 Å", "Te6": "9 Sc at 2.91 to 3.34 Å"}, "shortest_distances_of_other_pairs_Å": {"Ag–Ag": 3.89}, "lowest_mixture_of_other_formulas": [{"formula": "Sc2Te", "space_group": "Pnma", "share_of_atoms": 0.75, "formation_energy_eV_per_atom": -0.924, "structure_is_from": "the Materials Project"}, {"formula": "Sc2Ag", "space_group": "Fd-3m", "share_of_atoms": 0.25, "formation_energy_eV_per_atom": -0.195, "structure_is_from": "Alexandria"}], "energy_above_that_mixture_meV_per_atom": 6}, "notes_on_the_results": {"notes": ["Through its 1 to 5 Te, each Sc shares a face with 0 to 1 Sc, edges with 0 to 9 Sc, and corners with 6 to 18 Sc (Sc–Te–Sc 61 to 149°). That count leaves out Ag.", "The relaxed crystal is itself among the listed phases, one built by analogy with a form of Sc₈CuTe₃.", "The magnetic order is undecided, since the lowest states are too close to rank with confidence. DFT often gives a metal weak moments that the real one lacks, so this one's may not be real."]}, "run_times": {"relaxation_and_ground_state": ["The learned potential PET-MAD, first guess at the structure, which DFT may not use (36 atoms): 14 s on 4 vCPUs (AMD EPYC).", "r²SCAN single point, 17 runs: from 35 s (36 atoms, 40 k-points, light settings) to 16 min (36 atoms, 120 k-points, spin-polarised) on 16 vCPUs, summing to 98 min.", "r²SCAN relaxation (36 atoms, 48 k-points, spin-polarised, 7 steps): 16 min on 16 vCPUs (Intel Xeon).", "r²SCAN single point with band energies (36 atoms, 120 k-points, bands at 91 k-points, spin-polarised): 16 min on 16 vCPUs (Intel Xeon).", "r²SCAN single point with density of states (36 atoms, 24 k-points, 192-point k-mesh for the density of states, spin-polarised): 7.2 min on 16 vCPUs (Intel Xeon).", "r²SCAN+SOC single point with density of states (36 atoms, 24 k-points, 192-point k-mesh for the density of states): 11 min on 16 vCPUs (AMD EPYC).", "Together these used 39 vCPU-hours."]}}